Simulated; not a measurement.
{"formula": "CaAu2Ga2", "space_group": "P4/nmm", "property": "plasma frequency and Fermi velocity", "method": {"name": "r²SCAN", "program": "The DFT code and BoltzTraP2 26.3.1", "known_error": "In our tests on 28 metals, its plasma frequencies missed the measured ones by 13% in the median and were mostly too high, most of all in the magnets Fe and FeSn, at 1.7 and 2.6 times the measured."}, "notes": ["BoltzTraP2 interpolated the bands from 654 irreducible k-points. The sums over the Fermi surface are at 300 K, without spin–orbit coupling. The plasma frequency is Drude's, unscreened. All electrons are taken to have one mean free path λ, which isn't calculated. Correlations that make electrons heavier are left out."], "values": {"plasma_frequency_eV": 5.41, "rms_fermi_velocity_1e5_m_per_s": 7.91, "resistivity_times_mean_free_path_1e-16_ohm_m2": 13.7, "lowest_plasma_frequency_eV": 3.13, "highest_plasma_frequency_eV": 6.25, "resistivity_times_mean_free_path_along_best_axis_1e-16_ohm_m2": 10.2, "resistivity_times_mean_free_path_along_worst_axis_1e-16_ohm_m2": 41.8}, "structure": {"origin_choice": 2, "cell": {"a": 4.36, "c": 10.658}, "sites": [["Ca", "2c", 0.25, 0.25, 0.2498], ["Au", "2a", 0.75, 0.25, 0], ["Au", "2c", 0.25, 0.25, 0.6341], ["Ga", "2b", 0.75, 0.25, 0.5], ["Ga", "2c", 0.25, 0.25, 0.8694]], "relaxed_in": "r²SCAN", "starting_structure": "a calculated one from the Alexandria database"}, "ground_state": {"method": "r²SCAN", "program": "dft", "energy_above_hull_meV_per_atom": 0, "magnetic_order": "none"}, "notes_on_the_results": {"notes": ["The plasma frequency is 6.25 eV in the ab plane and 3.13 along c, with a root mean square of 5.41. On their own k-mesh, these sums have 0.36 states per eV and atom at the Fermi level.", "The resistivity times λ is 10.2 × 10⁻¹⁶ Ω m² in the ab plane and 41.8 along c, with a harmonic mean of 13.7."]}, "run_times": {"this_property": ["r²SCAN single point with band energies (10 atoms, 256 k-points, bands at 50 k-points): 23 s on 4 vCPUs (AMD EPYC).", "r²SCAN single point with band energies, 6 runs (10 atoms, 256 k-points): from 10 s (bands at 105 k-points) to 24 s (bands at 320 k-points) on 16 vCPUs (AMD EPYC), summing to 1.8 min.", "BoltzTraP2, band interpolation and Boltzmann transport, 4 runs (10 atoms): from 6 s (7 bands, 50 irreducible k-points) to 12 s (8 bands, 654 irreducible k-points) on 4 vCPUs, summing to 35 s.", "Together these used 33 vCPU-minutes."]}}